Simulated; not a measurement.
{"formula": "SrYCuS3", "space_group": "Pnma", "property": "lattice thermal conductivity", "of": {"temperature_K": 600}, "method": {"name": "the phonons' Boltzmann equation with three-phonon, four-phonon and isotope scattering, and wave-like tunnelling between branches, on forces from r²SCAN", "program": "The DFT code, phono3py 4.13 and FourPhonon 1.3, with our own scripts for the force constants", "known_error": "In our test of r²SCAN near 300 K on 7 crystals with such strongly damped phonons, it was typically a factor of 1.4 from the measured value, and mostly too low."}, "notes": ["The crystal is taken as perfectly ordered, and any mixing of its elements on one kind of site, as in a solid solution, would usually lower the conductivity, and greatly if their masses differ widely.", "The conductivity is a mean over directions, for the perfect lattice as it is at 0 K, whether or not that survives to this temperature.", "The force constants were fitted to the forces in 58 randomly displaced supercells, with Born charges found by perturbation theory with r²SCAN.", "The strongest bonds set the cubic forces' share, which says little of a loosely held atom.", "The carriers' medians are weighted by the heat that each mode carries, and that of the free path needn't be the product of the other two. These medians follow whichever modes still carry the heat, so more scattering can raise them.", "The carriers' speed along a direction is only its part that way, and the figures that name no direction are of the mean.", "Branches are counted from the lowest at each wavevector.", "The phonons' mesh has 325 wavevectors, and a listed mode's share of the heat is that of all its equivalent wavevectors together. The modes nearest Γ also stand for the longer waves that the mesh misses, so their shares, and those of the lowest frequencies, depend on the mesh. The four-phonon rates are sampled at random, so the lifetime and share of a mode that is scattered mostly that way can be far off.", "Tunnelling between branches is in the conductivity, and is left out of the shares of the heat and of the medians.", "An element's sites are numbered in the order in which the structure lists them.", "Wavevectors q are in the reciprocal axes of the conventional cell.", "The remaining notes are on the crystal's structure and ground state.", "r²SCAN puts Cu's and Ag's filled d levels too high, so such a compound's gap is typically 0.6 to 1.1 eV too narrow, and can close."], "caution": "Some of these results are doubtful; see the notes after them.", "values": {"conductivity_W_per_m_K": 1.2, "conductivity_by_axis_W_per_m_K": {"a": 0.95, "b": 1.9, "c": 0.89}, "isotopically_pure_conductivity_W_per_m_K": 1.2, "conductivity_in_100_nm_grains_W_per_m_K": 1.1, "conductivity_by_axis_within_one_100_nm_grain_W_per_m_K": {"a": 0.86, "b": 1.7, "c": 0.69}, "frequency_below_which_heat_is_carried_in_100_nm_grains_cm-1": {"50%": 61, "90%": 150}, "percent_of_heat_by_the_lowest_three_branches_in_100_nm_grains": 41, "lattice_thermal_diffusivity_mm2_per_s": 0.66, "isochoric_heat_capacity_MJ_per_m3_K": 1.86, "heat_carriers": {"median_free_path_nm": 8.8, "median_speed_km_per_s": 2.3, "median_lifetime_ps": 4.0, "percent_of_heat_capacity_that_carries_half_the_heat": 1.1}, "heat_carriers_along_the_best_direction": {"median_speed_km_per_s": 1.9, "median_lifetime_ps": 3.2, "percent_of_heat_capacity_that_carries_half_the_heat": 1.3}, "heat_carriers_along_the_worst_direction": {"median_speed_km_per_s": 2.0, "median_lifetime_ps": 6.9, "percent_of_heat_capacity_that_carries_half_the_heat": 0.16}, "frequency_below_which_heat_is_carried_cm-1": {"50%": 53, "90%": 142}, "percent_of_heat_by_frequency_cm-1": {"0 to 20": 5, "20 to 40": 29, "40 to 60": 22, "60 to 80": 16, "80 to 100": 9, "100 to 120": 4, "120 to 140": 4, "140 to 160": 5, "160 to 180": 2, "over 180": 3}, "percent_of_heat_by_branch": {"1": 15, "2": 16, "3": 17, "4": 10, "5": 6, "6": 3, "7 to 72": 34}, "modes_that_carry_the_most_heat": [{"branch": 3, "at": "q = (0, 0, 1/5)", "equivalent_wavevectors": 2, "frequency_cm-1": 23, "speed_km_per_s": 4.4, "lifetime_ps": 43, "percent_of_heat": 5.9}, {"branch": 3, "at": "q = (0, 1/13, 0)", "equivalent_wavevectors": 2, "frequency_cm-1": 37, "speed_km_per_s": 5.4, "lifetime_ps": 10, "percent_of_heat": 3.0}, {"branch": 2, "at": "q = (0, 1/13, 1/5)", "equivalent_wavevectors": 4, "frequency_cm-1": 24, "speed_km_per_s": 2.8, "lifetime_ps": 19, "percent_of_heat": 2.4}, {"branch": 4, "at": "q = (0, 1/13, 1/5)", "equivalent_wavevectors": 4, "frequency_cm-1": 44, "speed_km_per_s": 5.0, "lifetime_ps": 5.8, "percent_of_heat": 2.3}, {"branch": 3, "at": "q = (1/5, 0, 0)", "equivalent_wavevectors": 2, "frequency_cm-1": 31, "speed_km_per_s": 3.9, "lifetime_ps": 11, "percent_of_heat": 1.7}, {"branch": 2, "at": "q = (1/5, 0, 0)", "equivalent_wavevectors": 2, "frequency_cm-1": 19, "speed_km_per_s": 2.9, "lifetime_ps": 20, "percent_of_heat": 1.6}, {"branch": 4, "at": "q = (1/5, 1/13, 1/5)", "equivalent_wavevectors": 8, "frequency_cm-1": 52, "speed_km_per_s": 3.8, "lifetime_ps": 4.0, "percent_of_heat": 1.6}, {"branch": 1, "at": "q = (0, 1/13, 0)", "equivalent_wavevectors": 2, "frequency_cm-1": 19, "speed_km_per_s": 2.9, "lifetime_ps": 19, "percent_of_heat": 1.6}], "heat_capacity_weighted_anharmonic_linewidth_percent_of_frequency": 4.7, "cubic_forces_at_classical_thermal_displacements_percent_of_harmonic": 29, "four_phonon_percent_of_heat_carrying_phonons_scattering": 17, "tunnelling_percent_of_conductivity": 19}, "structure": {"cell": {"a": 10.267, "b": 3.932, "c": 12.987}, "sites": [["Sr", "4c", 0.2247, 0.25, 0.0018], ["Y", "4c", 0.4832, 0.25, 0.7584], ["Cu", "4c", 0.2659, 0.25, 0.2767], ["S", "4c", 0.0921, 0.25, 0.3903], ["S", "4c", 0.237, 0.25, 0.6741], ["S", "4c", 0.4495, 0.25, 0.3812]], "relaxed_in": "r²SCAN", "starting_structure": "a guess, made by putting other elements into another crystal's structure, and relaxing or resizing it with learned potentials"}, "ground_state": {"method": "r²SCAN", "program": "dft", "energy_above_hull_meV_per_atom": 0, "magnetic_order": "none"}, "notes_on_the_results": {"notes": ["The conductivity would be 22% higher without four-phonon scattering, and 1% lower in the relaxation-time approximation.", "Our own correction for the longest sound waves, which phono3py's mesh samples poorly, gives 10% of the conductivity.", "The grains' walls are taken to scatter every phonon. The conductivity in grains includes 0.24 W/(m K) of tunnelling, which was calculated again with the walls' scattering added to the modes' widths. The values by axis within one grain include tunnelling.", "Tunnelling isn't calculated again for the mean values without four-phonon scattering and with one isotope of each element, but is held at 0.24 W/(m K).", "By the fitted force constants, the lowest optical mode at Γ is 36 cm⁻¹, moving the atoms mostly along a, with 30% of its kinetic energy on Sr, 28% on Y, 26% on S (12% on S1) and 16% on Cu; and the lowest mode of the waves that double the cell, at q = (0, 0, 1/2), is 26 cm⁻¹, moving the atoms mostly along a, with 28% of its kinetic energy on S (11% on S1), 27% on Y, 27% on Sr and 18% on Cu. Under 40 cm⁻¹ the fit can be off by tens of cm⁻¹, and can hide a weak instability. A mode can be low because its atoms are heavy, so these shares needn't show which atom is held most loosely.", "At 600 K its phonons are strongly damped. Heat then also shifts their frequencies, which is left out, and can change the value by a third or more.", "A separate calculation of its harmonic spectrum, by frozen waves, found no imaginary mode at its own wavevectors."]}, "run_times": {"this_property": ["Drawing of randomly displaced supercells: 2 s on 4 vCPUs (AMD EPYC).", "r²SCAN single point, 62 runs: from 8 s (72 atoms, 5 k-points) to 2.7 min (120 atoms, 12 k-points) on 16 vCPUs, summing to 45 min.", "r²SCAN DFPT permittivity and Born charges with their ground state (24 atoms, 40 k-points, further k-points of its own for the field's response): 94 s on 16 vCPUs (Intel Xeon).", "phono3py and FourPhonon, phonon Boltzmann transport with three-phonon scattering and randomly sampled four-phonon processes, after a fit of force constants to given forces (24 atoms, 325 three-phonon q-points): 5.2 min on 16 vCPUs (AMD EPYC).", "Together these used 14 vCPU-hours."]}}